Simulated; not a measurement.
{"formula": "MgAgZn2", "space_group": "I-4m2", "property": "optical response and colour of a metal", "method": {"name": "r²SCAN", "program": "dft", "known_error": "In our tests on 21 metals, its reflectance near 633 nm missed the measured one by 4 percentage points in the median, but by 19 to 28 in copper, TiN and AuAl₂, and in an earlier test by 38 in VN."}, "notes": ["The spectrum is that of independent particles, without local fields or spin–orbit coupling. The free electrons' damping isn't calculated, but taken as 0.1 eV. The transitions between bands are smeared by 0.1 eV, and their lifetimes, which would smooth peaks and dips, are left out.", "A reflectance is a flat surface's at normal incidence, and the colour is that of its mirror reflection in daylight. They and ε are means over polarisations. The film is free-standing and has that mean ε, and the sunlight is AM1.5G. The sphere is far smaller than the wavelength, and a value for a range is a mean over photon energy. The dip is the lowest clear local minimum from 390 to 750 nm, and its place is only rough.", "r²SCAN puts the filled d bands of Ag too high, so any transitions from them begin too low, in a true metal by some tenths of an eV.", "The lowest plasmon is taken as the first energy at which ε₁ rises through zero with an ε₂ under 2, or under 5 if that zero is sharp. The strongest peak of energy loss can lie far higher. Over 8 eV ε₁ often grazes zero, so the plasmon can be many eV wide, and another zero could have counted. Its energy hasn't been tested against measurement."], "values": {"unscreened_plasma_energy_of_free_electrons_eV": 7.73, "least_unscreened_plasma_energy_over_polarisations_eV": 7.59, "polarisation_of_plasmon_and_onset": "none, as they are those of the mean ε", "lowest_plasmon_eV": 10.74, "interband_onset_eV": null, "reflectance_percent": {"450 nm": 76, "550 nm": 79, "633 nm": 75, "650 nm": 75}, "permittivity_at_633_nm": {"ε1": -22, "ε2": 25}, "dip_in_reflectance": {"wavelength_nm": 490, "reflectance_percent": 74}, "interband_ε2": {"0.5 eV": 56, "0.75 eV": 102, "1 eV": 55, "1.25 eV": 31, "1.5 eV": 26, "2 eV": 23, "3 eV": 9.0, "5 eV": 1.7}, "plasmonic_quality_−ε1/ε2_at_633_nm": 0.9, "colour_CIELAB": {"L*": 90, "a*": -1, "b*": 1, "C*": 1}, "sunlight_absorbed_by_an_opaque_piece_percent": 20, "daylight_through_a_10_nm_film_percent": 17, "width_of_hyperbolic_range_eV": 0.0, "absorption_of_a_small_sphere_in_water_um2_per_um3": {"400 to 700 nm": 9.2, "700 to 1350 nm": 2.3}, "mean_interband_ε2_from_800_to_2500_nm": 59}, "structure": {"cell": {"a": 4.179, "c": 7.357}, "sites": [["Mg", "2a", 0, 0, 0], ["Ag", "2c", 0, 0.5, 0.25], ["Zn", "2b", 0, 0, 0.5], ["Zn", "2d", 0, 0.5, 0.75]], "relaxed_in": "r²SCAN", "starting_structure": "a calculated one from the Alexandria database"}, "ground_state": {"method": "r²SCAN", "program": "dft", "energy_above_hull_meV_per_atom": 78, "magnetic_order": "none"}, "notes_on_the_results": {"notes": ["The free electrons' plasma energy is 7.73 eV (7.8 across c and 7.6 along c). With the transitions between bands, the lowest plasmon lies at 10.74 eV, where the mean ε₁ rises through zero and ε₂, with the free electrons' part, is 0.96.", "Up to 8 eV, the mean ε₂ of the transitions between bands has local peaks of 118 at 0.7 eV and 1.9 at 6.4 eV. It is already over 1 at 0.3 eV, the lowest energy that is looked at, so no onset is given. A clear window, in which it stays under 1 just above the plasmon, is looked for only where the plasmon lies under 5 eV.", "At 633 nm, depending on the polarisation, it reflects 73% across c and 80% along c, a contrast of 7 points.", "The absorption of a small sphere of it in water has no strong, clear peak between 0.5 and 5 eV, but rises to 253 μm² per μm³ by 5 eV. The sphere's plasmon needs ε₁ near −3.5 and a small ε₂.", "The remaining notes are on the crystal's structure and ground state.", "Another structure of this formula, one from OQMD in space group Pmmn, lies 36 meV per atom below the crystal."]}, "run_times": {"this_property": ["r²SCAN single point with independent-particle optics (4 atoms, 972 k-points, 486-point k-mesh for the optics, 48 bands, k·p interpolation between the k-points): 39 s on 4 vCPUs (Intel Xeon)."]}}